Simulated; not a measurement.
{"formula": "Pb2MnNpS5", "space_group": "Cmc2_1", "property": "electric field gradients and quadrupole couplings", "method": {"name": "r²SCAN", "program": "dft", "known_error": "In our tests on 74 crystals, none a known magnet or with a U, 83 quadrupole couplings lay typically 10% from the measured ones, but small ones can be far off, and in four salts with nearly degenerate d orbitals Fe's Mössbauer splittings were mostly 1.6 to 3 times too large."}, "notes": ["The gradients are for atoms at rest. Vzz is the tensor's principal value of largest size. A coupling is the size of eQVzz/h, for the isotope's tabulated quadrupole moment Q (Stone, IAEA, INDC(NDS)-0833, 2021). A site's number counts its element's sites in the structure's order.", "Spin–orbit coupling is left out, which can move the gradients at and beside Pb and Np. In our tests it moved some heavy elements' by next to nothing, and Bi's in Bi₂Se₃ by over half.", "We haven't compared a gradient at Pb1 and Pb2 with measurement, so the known error doesn't cover it.", "The gradients are those of the magnetic state, whose order, uneven filling of the orbitals or slight distortion can give a site a gradient or an asymmetry that the structure's symmetry forbids. Where it makes a site's atoms differ, the largest is given. An NQR line leaves out the hyperfine field of that order, which would split it.", "The remaining notes are on the crystal's structure and ground state.", "A partly filled 5f shell has several states in r²SCAN, and a calculation can end in one that is up to 0.1 eV per atom above the lowest, with another gap and another ranking of the magnetic orders.", "The ground state's moments on neptunium are the spins alone, without the orbital moments that spin–orbit coupling brings. The real moments on neptunium, and their order, may be quite different, or they may vanish.", "r²SCAN puts the filled 5f levels of neptunium too high and the empty ones too low, so the real gap may be much wider than r²SCAN's.", "With spin–orbit coupling a gap in r²SCAN is usually too narrow, so it needn't be nearer the real one than the gap without.", "r²SCAN can choose the wrong magnetic order, or give one to a crystal that really has none."], "caution": "Some of these results are doubtful; see the notes after them.", "structure": {"cell": {"a": 4.027, "b": 17.041, "c": 13.007}, "sites": [["Pb", "4a", 0, 0.0825, 0], ["Pb", "4a", 0, 0.1334, 0.3348], ["Mn", "4a", 0, 0.4462, 0.2307], ["Np", "4a", 0, 0.2109, 0.6295], ["S", "4a", 0, 0.0511, 0.6306], ["S", "4a", 0, 0.2793, 0.9917], ["S", "4a", 0, 0.3047, 0.2687], ["S", "4a", 0, 0.3658, 0.6661], ["S", "4a", 0, 0.4938, 0.8932]], "relaxed_in": "r²SCAN", "starting_structure": "a calculated one from the Alexandria database"}, "values": {"sites": {"Pb1": {"Vzz_1e21_V_per_m2": 9.66, "asymmetry": 0.42}, "Pb2": {"Vzz_1e21_V_per_m2": 8.35, "asymmetry": 0.37}, "Mn": {"Vzz_1e21_V_per_m2": 4.58, "asymmetry": 0.65, "Vzz_axis": "towards a neighbouring S", "isotope": "55Mn", "quadrupole_coupling_size_MHz": 36.5, "highest_NQR_line_MHz": 10.2}, "Np": {"Vzz_1e21_V_per_m2": null}, "S1": {"Vzz_1e21_V_per_m2": -2.41, "asymmetry": 0.74, "isotope": "33S", "quadrupole_coupling_size_MHz": 4.05, "highest_NQR_line_MHz": 2.2}, "S2": {"Vzz_1e21_V_per_m2": -2.05, "asymmetry": 0.91, "isotope": "33S", "quadrupole_coupling_size_MHz": 3.44, "highest_NQR_line_MHz": 1.94}, "S3": {"Vzz_1e21_V_per_m2": 4.04, "asymmetry": 0.22, "isotope": "33S", "quadrupole_coupling_size_MHz": 6.79, "highest_NQR_line_MHz": 3.42}, "S4": {"Vzz_1e21_V_per_m2": -4.23, "asymmetry": 0.43, "isotope": "33S", "quadrupole_coupling_size_MHz": 7.1, "highest_NQR_line_MHz": 3.66}, "S5": {"Vzz_1e21_V_per_m2": -3.64, "asymmetry": 0.06, "isotope": "33S", "quadrupole_coupling_size_MHz": 6.11, "highest_NQR_line_MHz": 3.05}}}, "ground_state": {"method": "r²SCAN", "program": "dft", "energy_above_hull_meV_per_atom": 28, "magnetic_order": "antiferromagnetic"}, "notes_on_the_results": {"notes": ["In 10²¹ V/m², Vzz comes out as −14.2 (asymmetry 0.53) at Np. That isn't given as a value, since the f shell may be partly filled, and this calculation can't be relied on for which of its orbitals are filled.", "By Löwdin's projections, Mn's d orbitals hold 5.37 electrons, and dxy + dx²−y² − (dxz + dyz)/2 − dz² is +0.06, with z along the axis of Vzz. These counts move charge from anions to cations, so they compare only between sites with like neighbours, and to about 0.03 electron. A positive imbalance makes Vzz more positive, but uneven p orbitals, which aren't counted, often outweigh it.", "Where the asymmetry is near 1, Vzz's sign and axis say little.", "The remaining notes are on the crystal's structure and ground state.", "In its magnetic order, a distortion shifts atoms by up to 0.02 Å, which is averaged out in the structure that is given.", "The ground state's band edges weren't searched for again with spin–orbit coupling, so its gap with that may be too wide."]}, "run_times": {"this_property": ["r²SCAN single point with electric field gradients (36 atoms, 72 k-points, spin-polarised): 10 min on 16 vCPUs (AMD EPYC).", "r²SCAN single point (36 atoms, 72 k-points, spin-polarised): 10 min on 16 vCPUs (AMD EPYC).", "Together these used 5.3 vCPU-hours."]}}